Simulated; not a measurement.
{"formula": "Pd3Au2", "space_group": "P2_1/m", "property": "Mössbauer parameters", "of": {"nucleus": "197Au"}, "method": {"name": "r²SCAN", "program": "dft", "known_error": "Those of linear gold(I) were 11 to 38% too small, and those of square-planar gold(III) up to 1.9 mm/s off, most of all where the measured one is near zero. These runs use the DFT code's usual PAW data, as the ground state did."}, "notes": ["The hyperfine field rests on the calculated magnetic order, leaves out its orbital and dipolar parts, which can be as large, and isn't given as a value. It has hardly been tested at this nucleus, and may be several times off.", "Spin–orbit coupling is left out, which can move the gradients at and beside Au. In our tests it moved some heavy elements' by next to nothing, and Bi's in Bi₂Se₃ by over half.", "The gradients are those of the magnetic state, whose order, uneven filling of the orbitals or slight distortion can give a site a gradient or an asymmetry that the structure's symmetry forbids.", "Where the asymmetry is near 1, the signs and Vzz's axis say little."], "caution": "Some of these results are doubtful; see the notes after them.", "values": {"sites": {"Au1": {"isomer_shift_mm_per_s": null, "quadrupole_splitting_mm_per_s": 0.09, "Vzz_1e21_V_per_m2": 0.75, "asymmetry": 0.94, "Vzz_axis": "along b", "contact_hyperfine_field_T": null}, "Au2": {"isomer_shift_mm_per_s": null, "quadrupole_splitting_mm_per_s": -0.07, "Vzz_1e21_V_per_m2": -0.65, "asymmetry": 0.45, "Vzz_axis": "at 27° to its shortest bond (to Pd)", "contact_hyperfine_field_T": null}}}, "structure": {"cell": {"a": 4.858, "b": 4.688, "c": 7.427, "beta": 108.9}, "sites": [["Pd", "2e", 0.066, 0.25, 0.2987], ["Pd", "2e", 0.2676, 0.25, 0.7011], ["Pd", "2e", 0.8719, 0.25, 0.9024], ["Au", "2e", 0.4663, 0.25, 0.1013], ["Au", "2e", 0.6738, 0.25, 0.5047]], "relaxed_in": "r²SCAN", "starting_structure": "a calculated one from the Alexandria database"}, "ground_state": {"method": "r²SCAN", "program": "dft", "energy_above_hull_meV_per_atom": 34, "magnetic_order": "ferromagnetic", "kind_of_order_is_decided_in_this_method": false}, "notes_on_the_results": {"notes": ["The parameters are for atoms at rest. Velocities are for the γ ray of 77.3 keV. The splitting has the sign of eQVzz, for the ground level's tabulated quadrupole moment Q of +547 mb (Stone, IAEA, INDC(NDS)-0833, 2021). A site's number counts its element's sites in the structure's order.", "At Au1 the isomer shift comes out as +0.44 mm/s.", "At Au1, a coarser mesh of k-points changes the quadrupole splitting by 0.01 mm/s.", "At Au1 the calculation gives a contact hyperfine field of −7.9 T, counted as positive along the crystal's net spin moment.", "At Au2 the isomer shift comes out as +0.53 mm/s.", "At Au2, a coarser mesh of k-points changes the quadrupole splitting by 0.01 mm/s.", "At Au2 the calculation gives a contact hyperfine field of −5.1 T, counted as positive along the crystal's net spin moment.", "By Löwdin's projections in the DFT code, Au1's d orbitals hold 9.73 electrons, and dxy + dx²−y² − (dxz + dyz)/2 − dz² is −0.02, with z along the axis of Vzz; Au2's d orbitals hold 9.74 electrons, and dxy + dx²−y² − (dxz + dyz)/2 − dz² is +0.01, with z along the axis of Vzz. These counts move charge from anions to cations, so they compare only between sites with like neighbours, and to about 0.03 electron. A positive imbalance makes Vzz more positive, but uneven p orbitals, which aren't counted, often outweigh it.", "The isomer shift is against a source in Pt, from the density at the nucleus by a straight line that is fitted to the measured shifts of 12 sites. It misses those by nearly a fifth of their range, so the shift isn't given as a value.", "The remaining notes are on the crystal's structure and ground state.", "The magnetic order is undecided, since the lowest states are too close to rank with confidence. DFT often gives a metal weak moments that the real one lacks, so this one's may not be real.", "We don't give the band gap with spin–orbit coupling, which is in doubt."]}, "run_times": {"this_property": ["r²SCAN single point with electric field gradients (10 atoms, 2,448 k-points, spin-polarised): 3.0 min on 16 vCPUs (Intel Xeon).", "r²SCAN single point with electric field gradients on a coarser k-mesh as a check (10 atoms, 1,200 k-points, spin-polarised): 2.2 min on 16 vCPUs (Intel Xeon).", "r²SCAN single point (10 atoms, 560 k-points, spin-polarised): 77 s on 16 vCPUs (AMD EPYC).", "Together these used 1.7 vCPU-hours."]}}